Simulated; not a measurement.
{"material": "amorphous Sc₀.₆Y₀.₄O₁.₅ on 4H-SiC", "family": "amorphous insulators on GaN and silicon carbide", "design": {"channel": "4H-SiC", "host": "Sc", "guest": "Y", "share": 0.4, "nitrogen": 0}, "what": "one periodic stack of amorphous Sc₀.₆Y₀.₄O₁.₅ and 4H-SiC(0001), with two interfaces", "formula": "Sc24Y16C120H24O72Si120", "method": "Quenched from the melt with the learned potential PET-MAD, and partly relaxed in r²SCAN with the channel's inner planes held. The barriers use this stack's line-up, HSE06 edges for the channel, and dielectric-dependent PBE0 edges for the vibrating glass. The channel is two mirrored halves, whose backs are capped with hydrogen and face each other across a gap.", "check_against_measurements": {"summary": "Barriers for holes were compared with 18 photoemission values from three groups, mostly of simple oxides on GaN. A change of insulator within one group's values was 0.63 eV off, against 1.03 eV for predicting no change, but among the metal oxides alone it was hardly better than predicting no change. Barriers for electrons failed the same check (1.6 eV off, no better than no change), and oxynitrides, the interface's own dipole and the other properties are unchecked.", "properties": {"barrier for holes": {"bar": "missed, with an error in a change of 0.63 eV, where 0.5 was allowed and predicting no change gives 1.03", "least_change_taken_as_resolved": "0.65 eV"}}, "failed": {"barrier for electrons": "an error in a change of 1.63 eV, against a bar of 0.50 and 1.60 for predicting no change"}}, "known_limit": "Against 12 measured cases on GaN and SiC, ten of this method's conduction edges were within about 0.8 eV, as often high as low. MgO's was about 3 eV too low, and that of an oxide of Al and Ti 1.5 eV too high. So a change in the barrier for electrons between insulators was no better than predicting none.", "caveats": ["By our own rule, a cell is partly crystallised if its cations' strongest Bragg peak is over half a perfect crystal's. Glassy ones have 0.15 to 0.4 of it, and some lie between.", "The hybrid's gaps of these glasses can miss those of real films by about 2 eV either way. Silica's is 9.9 eV against a measured 8.9 (Afanas'ev and Stesmans, 2000), and MgO's barriers on GaN are 2.3 eV for holes and 0.1 for electrons, against a measured 1.2 and 2.8 (Supardan and colleagues, 2019)."], "quench_ps": 13.8, "partly_crystallised": false, "strongest_bragg_peak_of_the_cations": 0.211, "barriers_ev": {"electrons": -0.064, "holes": 2.738}, "r2scan_gap_at_one_k_point_ev": 1.812, "largest_force_left_ev_angstrom": 0.05, "structure_from_learned_potential": {"lattice_angstrom": [[9.228, 5.328, 0.0], [-9.228, 5.328, 0.0], [0.0, 0.0, 47.092]], "sites_fractional": [["Si", 0.0036, 0.5047, 0.5824], ["Si", 0.1656, 0.8384, 0.5816], ["Si", 0.0034, 0.0073, 0.5822], ["Si", 0.1691, 0.3357, 0.5822], ["Si", 0.3324, 0.6699, 0.5825], ["Si", 0.3334, 0.1697, 0.581], ["Si", 0.4974, 0.5031, 0.5828], ["Si", 0.6681, 0.8373, 0.5825], ["Si", 0.5021, 0.9999, 0.5831], ["Si", 0.6676, 0.3388, 0.5811], ["Si", 0.8333, 0.6689, 0.582], ["Si", 0.8362, 0.172, 0.5824], ["C", 0.1679, 0.672, 0.5687], ["C", 0.3357, 0.0024, 0.569], ["C", 0.1677, 0.1698, 0.5679], ["C", 0.333, 0.5037, 0.5688], ["C", 0.5007, 0.8347, 0.5691], ["C", 0.4998, 0.3377, 0.5685], ["C", 0.6666, 0.6687, 0.5693], ["C", 0.8349, 0.0036, 0.569], ["C", 0.6668, 0.1689, 0.5692], ["C", 0.8358, 0.5042, 0.5686], ["C", 0.9985, 0.8369, 0.5688], ["C", 0.0028, 0.3372, 0.569], ["Si", 0.1669, 0.6675, 0.5286], ["Si", 0.3341, 0.0002, 0.5287], ["Si", 0.1665, 0.1672, 0.5283], ["Si", 0.3332, 0.5006, 0.5287], ["Si", 0.5, 0.8335, 0.5288], ["Si", 0.4998, 0.3343, 0.5285], ["Si", 0.6665, 0.6669, 0.5288], ["Si", 0.8336, 0.0006, 0.5288], ["Si", 0.6664, 0.1667, 0.5288], ["Si", 0.8339, 0.5009, 0.5285], ["Si", 0.9994, 0.8338, 0.5286], ["Si", 0.0005, 0.334, 0.5288], ["C", 0.1667, 0.5, 0.5152], ["C", 0.3333, 0.8333, 0.5152], ["C", 0.1667, 1.0, 0.5152], ["C", 0.3333, 0.3333, 0.5152], ["C", 0.5, 0.6667, 0.5152], ["C", 0.5, 0.1667, 0.5152], ["C", 0.6667, 0.5, 0.5152], ["C", 0.8333, 0.8333, 0.5152], ["C", 0.6667, 1.0, 0.5152], ["C", 0.8333, 0.3333, 0.5152], ["C", 0.0, 0.6667, 0.5152], ["C", 0.0, 0.1667, 0.5152], ["Si", 0.1667, 0.5, 0.475], ["Si", 0.3333, 0.8333, 0.475], ["Si", 0.1667, 1.0, 0.475], ["Si", 0.3333, 0.3333, 0.475], ["Si", 0.5, 0.6667, 0.475], ["Si", 0.5, 0.1667, 0.475], ["Si", 0.6667, 0.5, 0.475], ["Si", 0.8333, 0.8333, 0.475], ["Si", 0.6667, 1.0, 0.475], ["Si", 0.8333, 0.3333, 0.475], ["Si", 0.0, 0.6667, 0.475], ["Si", 0.0, 0.1667, 0.475], ["C", 0.1667, 0.6667, 0.4616], ["C", 0.3333, 0.0, 0.4616], ["C", 0.1667, 0.1667, 0.4616], ["C", 0.3333, 0.5, 0.4616], ["C", 0.5, 0.8333, 0.4616], ["C", 0.5, 0.3333, 0.4616], ["C", 0.6667, 0.6667, 0.4616], ["C", 0.8333, 0.0, 0.4616], ["C", 0.6667, 0.1667, 0.4616], ["C", 0.8333, 0.5, 0.4616], ["C", 0.0, 0.8333, 0.4616], ["C", 0.0, 0.3333, 0.4616], ["Si", 0.1667, 0.6667, 0.4215], ["Si", 0.3333, 0.0, 0.4215], ["Si", 0.1667, 0.1667, 0.4215], ["Si", 0.3333, 0.5, 0.4215], ["Si", 0.5, 0.8333, 0.4215], ["Si", 0.5, 0.3333, 0.4215], ["Si", 0.6667, 0.6667, 0.4215], ["Si", 0.8333, 0.0, 0.4215], ["Si", 0.6667, 0.1667, 0.4215], ["Si", 0.8333, 0.5, 0.4215], ["Si", 0.0, 0.8333, 0.4215], ["Si", 0.0, 0.3333, 0.4215], ["C", 1.0, 0.5, 0.4083], ["C", 0.1667, 0.8333, 0.4083], ["C", 0.0, 0.0, 0.4083], ["C", 0.1667, 0.3333, 0.4083], ["C", 0.3333, 0.6667, 0.4083], ["C", 0.3333, 0.1667, 0.4083], ["C", 0.5, 0.5, 0.4083], ["C", 0.6667, 0.8333, 0.4083], ["C", 0.5, 1.0, 0.4083], ["C", 0.6667, 0.3333, 0.4083], ["C", 0.8333, 0.6667, 0.4083], ["C", 0.8333, 0.1667, 0.4083], ["Si", 1.0, 0.5, 0.3681], ["Si", 0.1667, 0.8333, 0.3681], ["Si", 0.0, 0.0, 0.3681], ["Si", 0.1667, 0.3333, 0.3681], ["Si", 0.3333, 0.6667, 0.3681], ["Si", 0.3333, 0.1667, 0.3681], ["Si", 0.5, 0.5, 0.3681], ["Si", 0.6667, 0.8333, 0.3681], ["Si", 0.5, 1.0, 0.3681], ["Si", 0.6667, 0.3333, 0.3681], ["Si", 0.8333, 0.6667, 0.3681], ["Si", 0.8333, 0.1667, 0.3681], ["C", 0.1667, 0.6667, 0.3547], ["C", 0.3333, 0.0, 0.3547], ["C", 0.1667, 0.1667, 0.3547], ["C", 0.3333, 0.5, 0.3547], ["C", 0.5, 0.8333, 0.3547], ["C", 0.5, 0.3333, 0.3547], ["C", 0.6667, 0.6667, 0.3547], ["C", 0.8333, 0.0, 0.3547], ["C", 0.6667, 0.1667, 0.3547], ["C", 0.8333, 0.5, 0.3547], ["C", 0.0, 0.8333, 0.3547], ["C", 0.0, 0.3333, 0.3547], ["H", 0.1667, 0.6667, 0.3319], ["H", 0.3333, 0.0, 0.3319], ["H", 0.1667, 0.1667, 0.3319], ["H", 0.3333, 0.5, 0.3319], ["H", 0.5, 0.8333, 0.3319], ["H", 0.5, 0.3333, 0.3319], ["H", 0.6667, 0.6667, 0.3319], ["H", 0.8333, 0.0, 0.3319], ["H", 0.6667, 0.1667, 0.3319], ["H", 0.8333, 0.5, 0.3319], ["H", 0.0, 0.8333, 0.3319], ["H", 0.0, 0.3333, 0.3319], ["Si", 0.9983, 0.4977, 0.998], ["Si", 0.1665, 0.8346, 0.0001], ["Si", 0.9981, 0.9955, 0.9985], ["Si", 0.1681, 0.3323, 0.9988], ["Si", 0.3346, 0.6673, 0.9984], ["Si", 0.3327, 0.1658, 0.9988], ["Si", 0.5025, 0.5014, 0.9988], ["Si", 0.6661, 0.8322, 0.9992], ["Si", 0.4986, 0.9991, 0.0026], ["Si", 0.6644, 0.3295, 0.9991], ["Si", 0.8335, 0.6642, 0.9999], ["Si", 0.8378, 0.1642, 0.0003], ["C", 0.1662, 0.6644, 0.012], ["C", 0.3324, 0.0009, 0.0142], ["C", 0.1647, 0.1645, 0.0121], ["C", 0.3334, 0.4998, 0.0122], ["C", 0.4994, 0.8307, 0.0134], ["C", 0.5001, 0.3331, 0.0125], ["C", 0.667, 0.6668, 0.0131], ["C", 0.8333, 0.9971, 0.013], ["C", 0.6701, 0.1664, 0.0134], ["C", 0.8323, 0.496, 0.0125], ["C", 0.9991, 0.8325, 0.0134], ["C", 0.0024, 0.3339, 0.0126], ["Si", 0.1665, 0.6658, 0.0527], ["Si", 0.3327, 0.0004, 0.0537], ["Si", 0.1662, 0.1661, 0.0528], ["Si", 0.3331, 0.5, 0.0528], ["Si", 0.4996, 0.8321, 0.0535], ["Si", 0.5002, 0.3335, 0.0529], ["Si", 0.6666, 0.6667, 0.0531], ["Si", 0.8333, 0.9992, 0.0532], ["Si", 0.6678, 0.1672, 0.0535], ["Si", 0.8332, 0.4992, 0.0529], ["Si", 0.9998, 0.8336, 0.0532], ["Si", 0.0008, 0.3339, 0.0531], ["C", 0.1667, 0.5, 0.0667], ["C", 0.3333, 0.8333, 0.0667], ["C", 0.1667, 1.0, 0.0667], ["C", 0.3333, 0.3333, 0.0667], ["C", 0.5, 0.6667, 0.0667], ["C", 0.5, 0.1667, 0.0667], ["C", 0.6667, 0.5, 0.0667], ["C", 0.8333, 0.8333, 0.0667], ["C", 0.6667, 1.0, 0.0667], ["C", 0.8333, 0.3333, 0.0667], ["C", 0.0, 0.6667, 0.0667], ["C", 0.0, 0.1667, 0.0667], ["Si", 0.1667, 0.5, 0.1069], ["Si", 0.3333, 0.8333, 0.1069], ["Si", 0.1667, 1.0, 0.1069], ["Si", 0.3333, 0.3333, 0.1069], ["Si", 0.5, 0.6667, 0.1069], ["Si", 0.5, 0.1667, 0.1069], ["Si", 0.6667, 0.5, 0.1069], ["Si", 0.8333, 0.8333, 0.1069], ["Si", 0.6667, 1.0, 0.1069], ["Si", 0.8333, 0.3333, 0.1069], ["Si", 0.0, 0.6667, 0.1069], ["Si", 0.0, 0.1667, 0.1069], ["C", 0.1667, 0.6667, 0.1203], ["C", 0.3333, 0.0, 0.1203], ["C", 0.1667, 0.1667, 0.1203], ["C", 0.3333, 0.5, 0.1203], ["C", 0.5, 0.8333, 0.1203], ["C", 0.5, 0.3333, 0.1203], ["C", 0.6667, 0.6667, 0.1203], ["C", 0.8333, 0.0, 0.1203], ["C", 0.6667, 0.1667, 0.1203], ["C", 0.8333, 0.5, 0.1203], ["C", 0.0, 0.8333, 0.1203], ["C", 0.0, 0.3333, 0.1203], ["Si", 0.1667, 0.6667, 0.1604], ["Si", 0.3333, 0.0, 0.1604], ["Si", 0.1667, 0.1667, 0.1604], ["Si", 0.3333, 0.5, 0.1604], ["Si", 0.5, 0.8333, 0.1604], ["Si", 0.5, 0.3333, 0.1604], ["Si", 0.6667, 0.6667, 0.1604], ["Si", 0.8333, 0.0, 0.1604], ["Si", 0.6667, 0.1667, 0.1604], ["Si", 0.8333, 0.5, 0.1604], ["Si", 0.0, 0.8333, 0.1604], ["Si", 0.0, 0.3333, 0.1604], ["C", 1.0, 0.5, 0.1737], ["C", 0.1667, 0.8333, 0.1737], ["C", 0.0, 0.0, 0.1737], ["C", 0.1667, 0.3333, 0.1737], ["C", 0.3333, 0.6667, 0.1737], ["C", 0.3333, 0.1667, 0.1737], ["C", 0.5, 0.5, 0.1737], ["C", 0.6667, 0.8333, 0.1737], ["C", 0.5, 1.0, 0.1737], ["C", 0.6667, 0.3333, 0.1737], ["C", 0.8333, 0.6667, 0.1737], ["C", 0.8333, 0.1667, 0.1737], ["Si", 1.0, 0.5, 0.2139], ["Si", 0.1667, 0.8333, 0.2139], ["Si", 0.0, 0.0, 0.2139], ["Si", 0.1667, 0.3333, 0.2139], ["Si", 0.3333, 0.6667, 0.2139], ["Si", 0.3333, 0.1667, 0.2139], ["Si", 0.5, 0.5, 0.2139], ["Si", 0.6667, 0.8333, 0.2139], ["Si", 0.5, 1.0, 0.2139], ["Si", 0.6667, 0.3333, 0.2139], ["Si", 0.8333, 0.6667, 0.2139], ["Si", 0.8333, 0.1667, 0.2139], ["C", 0.1667, 0.6667, 0.2273], ["C", 0.3333, 0.0, 0.2273], ["C", 0.1667, 0.1667, 0.2273], ["C", 0.3333, 0.5, 0.2273], ["C", 0.5, 0.8333, 0.2273], ["C", 0.5, 0.3333, 0.2273], ["C", 0.6667, 0.6667, 0.2273], ["C", 0.8333, 0.0, 0.2273], ["C", 0.6667, 0.1667, 0.2273], ["C", 0.8333, 0.5, 0.2273], ["C", 0.0, 0.8333, 0.2273], ["C", 0.0, 0.3333, 0.2273], ["H", 0.1667, 0.6667, 0.25], ["H", 0.3333, 0.0, 0.25], ["H", 0.1667, 0.1667, 0.25], ["H", 0.3333, 0.5, 0.25], ["H", 0.5, 0.8333, 0.25], ["H", 0.5, 0.3333, 0.25], ["H", 0.6667, 0.6667, 0.25], ["H", 0.8333, 0.0, 0.25], ["H", 0.6667, 0.1667, 0.25], ["H", 0.8333, 0.5, 0.25], ["H", 0.0, 0.8333, 0.25], ["H", 0.0, 0.3333, 0.25], ["O", 0.7041, 0.2583, 0.667], ["Sc", 0.1076, 0.3973, 0.8845], ["Y", 0.815, 0.7928, 0.9357], ["O", 0.1641, 0.5667, 0.6783], ["Y", 0.1401, 0.6937, 0.9342], ["O", 0.989, 0.4878, 0.9625], ["O", 0.5001, 0.5089, 0.9644], ["Sc", 0.1937, 0.6081, 0.8342], ["O", 0.6702, 0.8399, 0.6173], ["O", 0.3943, 0.2417, 0.6721], ["O", 0.6499, 0.9615, 0.7965], ["O", 0.6858, 0.537, 0.6745], ["Sc", 0.1786, 0.7354, 0.7772], ["Y", 0.7388, 0.031, 0.6494], ["Y", 0.3927, 0.991, 0.8774], ["O", 0.7317, 0.8099, 0.7253], ["O", 0.8784, 0.1335, 0.6885], ["Sc", 0.4041, 0.4735, 0.8187], ["O", 0.4531, 0.565, 0.738], ["O", 0.0077, 0.5121, 0.6167], ["O", 0.0392, 0.5337, 0.8623], ["O", 0.166, 0.2452, 0.8986], ["Sc", 0.4856, 0.404, 0.7573], ["Y", 0.7495, 0.0514, 0.8896], ["O", 0.8924, 0.438, 0.7148], ["O", 0.5947, 0.8202, 0.9044], ["O", 0.7632, 0.2948, 0.801], ["Sc", 0.5971, 0.6261, 0.7046], ["O", 0.6679, 0.3487, 0.6156], ["O", 0.6819, 0.5293, 0.7344], ["O", 0.817, 0.855, 0.6634], ["Sc", 0.0255, 0.1618, 0.9364], ["O", 0.9032, 0.1219, 0.8497], ["O", 0.4757, 0.2038, 0.901], ["O", 0.2894, 0.8137, 0.8119], ["Y", 0.2491, 0.7765, 0.6487], ["O", 0.9075, 0.9911, 0.9077], ["O", 0.172, 0.3302, 0.963], ["O", 0.4236, 0.6616, 0.7936], ["O", 0.5058, 0.6582, 0.6706], ["Sc", 0.7636, 0.129, 0.8219], ["O", 0.6014, 0.046, 0.8502], ["O", 0.9857, 0.9921, 0.9632], ["O", 0.2515, 0.0705, 0.8658], ["O", 0.9605, 0.7067, 0.9094], ["O", 0.493, 0.5143, 0.6177], ["Sc", 0.8165, 0.2952, 0.9419], ["Sc", 0.5137, 0.8723, 0.9397], ["O", 0.3428, 0.6728, 0.9624], ["Sc", 0.6526, 0.6675, 0.6421], ["O", 0.5995, 0.4847, 0.7962], ["Sc", 0.9366, 0.6456, 0.8703], ["Sc", 0.4423, 0.6514, 0.8813], ["O", 0.2561, 0.7034, 0.7427], ["O", 0.3655, 0.9681, 0.6766], ["O", 0.3568, 0.7649, 0.8604], ["Y", 0.9195, 0.4105, 0.7648], ["Y", 0.0391, 0.0321, 0.8689], ["O", 0.4955, 0.9995, 0.9683], ["Sc", 0.1933, 0.184, 0.6448], ["Sc", 0.0307, 0.3425, 0.6979], ["O", 0.117, 0.5302, 0.7916], ["Sc", 0.9905, 0.8498, 0.6431], ["O", 0.3324, 0.1718, 0.6157], ["Sc", 0.8515, 0.7201, 0.7494], ["Sc", 0.3727, 0.2902, 0.8829], ["O", 0.3372, 0.1666, 0.9644], ["Sc", 0.3034, 0.0855, 0.6986], ["Y", 0.076, 0.6668, 0.7106], ["O", 0.8311, 0.67, 0.618], ["O", 0.0205, 0.0197, 0.6172], ["Y", 0.502, 0.1689, 0.6427], ["O", 0.7843, 0.7894, 0.7815], ["O", 0.8383, 0.1718, 0.6168], ["O", 0.3493, 0.8901, 0.9183], ["O", 0.6444, 0.1017, 0.9223], ["O", 0.4507, 0.2362, 0.7303], ["O", 0.4483, 0.4897, 0.9024], ["Sc", 0.3447, 0.4883, 0.9396], ["O", 0.8333, 0.6628, 0.9659], ["O", 0.0277, 0.8495, 0.7248], ["Y", 0.75, 0.7044, 0.8243], ["O", 0.2587, 0.4707, 0.849], ["O", 0.5581, 0.6915, 0.8425], ["O", 0.7619, 0.5268, 0.8461], ["O", 0.9321, 0.2723, 0.9096], ["Y", 0.6002, 0.7957, 0.7642], ["Y", 0.8456, 0.4833, 0.6461], ["O", 0.8605, 0.1701, 0.9652], ["O", 0.1642, 0.8361, 0.9662], ["O", 0.6573, 0.3084, 0.9638], ["O", 0.1152, 0.0143, 0.6727], ["O", 0.076, 0.3672, 0.7402], ["O", 0.2395, 0.559, 0.9092], ["O", 0.5035, 0.993, 0.6184], ["O", 0.0232, 0.7078, 0.6662], ["O", 0.9444, 0.816, 0.8495], ["O", 0.1713, 0.3101, 0.6749], ["Sc", 0.4853, 0.8347, 0.8247], ["O", 0.4508, 0.3416, 0.8422], ["Y", 0.9282, 0.9677, 0.701], ["Y", 0.655, 0.357, 0.7035], ["Sc", 0.2635, 0.5107, 0.7608], ["O", 0.6641, 0.8371, 0.964], ["O", 0.3233, 0.6707, 0.6174], ["O", 0.9699, 0.6341, 0.7631], ["Y", 0.2998, 0.5059, 0.65], ["Sc", 0.6303, 0.3632, 0.8241], ["Sc", 0.4736, 0.1386, 0.9409], ["O", 0.1559, 0.8467, 0.6164], ["O", 0.1818, 0.3324, 0.6168], ["O", 0.3149, 0.3744, 0.7813]]}, "structure_after_r2scan": {"lattice_angstrom": [[9.228, 5.328, 0.0], [-9.228, 5.328, 0.0], [0.0, 0.0, 47.092]], "sites_fractional": [["Si", 0.0033, 0.5036, 0.5825], ["Si", 0.1652, 0.8373, 0.5816], ["Si", 0.001, 0.005, 0.5819], ["Si", 0.1674, 0.3347, 0.5818], ["Si", 0.3319, 0.6686, 0.5824], ["Si", 0.3323, 0.1688, 0.5814], ["Si", 0.4965, 0.5016, 0.5828], ["Si", 0.667, 0.8357, 0.5825], ["Si", 0.5017, 0.9984, 0.5831], ["Si", 0.6666, 0.3369, 0.5812], ["Si", 0.8322, 0.667, 0.582], ["Si", 0.8354, 0.1708, 0.5824], ["C", 0.1674, 0.6711, 0.5688], ["C", 0.3352, 0.002, 0.5694], ["C", 0.1667, 0.1683, 0.5681], ["C", 0.3323, 0.5025, 0.5688], ["C", 0.5001, 0.8335, 0.5691], ["C", 0.4988, 0.3361, 0.5688], ["C", 0.6659, 0.6675, 0.5694], ["C", 0.8335, 0.0024, 0.5691], ["C", 0.6663, 0.1679, 0.5693], ["C", 0.835, 0.5026, 0.5688], ["C", 0.9978, 0.8354, 0.569], ["C", 0.0015, 0.3361, 0.569], ["Si", 0.1669, 0.6673, 0.5287], ["Si", 0.3341, 0.0002, 0.5288], ["Si", 0.1665, 0.1669, 0.5283], ["Si", 0.3331, 0.5005, 0.5287], ["Si", 0.4999, 0.8333, 0.5288], ["Si", 0.4995, 0.3339, 0.5286], ["Si", 0.6663, 0.6666, 0.5288], ["Si", 0.8333, 0.0003, 0.5287], ["Si", 0.6663, 0.1664, 0.5289], ["Si", 0.8338, 0.5005, 0.5286], ["Si", 0.9992, 0.8335, 0.5286], ["Si", 0.0003, 0.3338, 0.5287], ["C", 0.1667, 0.5, 0.5152], ["C", 0.3333, 0.8333, 0.5152], ["C", 0.1667, 1.0, 0.5152], ["C", 0.3333, 0.3333, 0.5152], ["C", 0.5, 0.6667, 0.5152], ["C", 0.5, 0.1667, 0.5152], ["C", 0.6667, 0.5, 0.5152], ["C", 0.8333, 0.8333, 0.5152], ["C", 0.6667, 1.0, 0.5152], ["C", 0.8333, 0.3333, 0.5152], ["C", 0.0, 0.6667, 0.5152], ["C", 0.0, 0.1667, 0.5152], ["Si", 0.1667, 0.5, 0.475], ["Si", 0.3333, 0.8333, 0.475], ["Si", 0.1667, 1.0, 0.475], ["Si", 0.3333, 0.3333, 0.475], ["Si", 0.5, 0.6667, 0.475], ["Si", 0.5, 0.1667, 0.475], ["Si", 0.6667, 0.5, 0.475], ["Si", 0.8333, 0.8333, 0.475], ["Si", 0.6667, 1.0, 0.475], ["Si", 0.8333, 0.3333, 0.475], ["Si", 0.0, 0.6667, 0.475], ["Si", 0.0, 0.1667, 0.475], ["C", 0.1667, 0.6667, 0.4616], ["C", 0.3333, 0.0, 0.4616], ["C", 0.1667, 0.1667, 0.4616], ["C", 0.3333, 0.5, 0.4616], ["C", 0.5, 0.8333, 0.4616], ["C", 0.5, 0.3333, 0.4616], ["C", 0.6667, 0.6667, 0.4616], ["C", 0.8333, 0.0, 0.4616], ["C", 0.6667, 0.1667, 0.4616], ["C", 0.8333, 0.5, 0.4616], ["C", 0.0, 0.8333, 0.4616], ["C", 0.0, 0.3333, 0.4616], ["Si", 0.1667, 0.6667, 0.4215], ["Si", 0.3333, 0.0, 0.4215], ["Si", 0.1667, 0.1667, 0.4215], ["Si", 0.3333, 0.5, 0.4215], ["Si", 0.5, 0.8333, 0.4215], ["Si", 0.5, 0.3333, 0.4215], ["Si", 0.6667, 0.6667, 0.4215], ["Si", 0.8333, 0.0, 0.4215], ["Si", 0.6667, 0.1667, 0.4215], ["Si", 0.8333, 0.5, 0.4215], ["Si", 0.0, 0.8333, 0.4215], ["Si", 0.0, 0.3333, 0.4215], ["C", 1.0, 0.5, 0.4083], ["C", 0.1667, 0.8333, 0.4083], ["C", 0.0, 0.0, 0.4083], ["C", 0.1667, 0.3333, 0.4083], ["C", 0.3333, 0.6667, 0.4083], ["C", 0.3333, 0.1667, 0.4083], ["C", 0.5, 0.5, 0.4083], ["C", 0.6667, 0.8333, 0.4083], ["C", 0.5, 1.0, 0.4083], ["C", 0.6667, 0.3333, 0.4083], ["C", 0.8333, 0.6667, 0.4083], ["C", 0.8333, 0.1667, 0.4083], ["Si", 1.0, 0.5, 0.3681], ["Si", 0.1667, 0.8333, 0.3681], ["Si", 0.0, 0.0, 0.3681], ["Si", 0.1667, 0.3333, 0.3681], ["Si", 0.3333, 0.6667, 0.3681], ["Si", 0.3333, 0.1667, 0.3681], ["Si", 0.5, 0.5, 0.3681], ["Si", 0.6667, 0.8333, 0.3681], ["Si", 0.5, 1.0, 0.3681], ["Si", 0.6667, 0.3333, 0.3681], ["Si", 0.8333, 0.6667, 0.3681], ["Si", 0.8333, 0.1667, 0.3681], ["C", 0.1667, 0.6667, 0.3547], ["C", 0.3333, 0.0, 0.3547], ["C", 0.1667, 0.1667, 0.3547], ["C", 0.3333, 0.5, 0.3547], ["C", 0.5, 0.8333, 0.3547], ["C", 0.5, 0.3333, 0.3547], ["C", 0.6667, 0.6667, 0.3547], ["C", 0.8333, 0.0, 0.3547], ["C", 0.6667, 0.1667, 0.3547], ["C", 0.8333, 0.5, 0.3547], ["C", 0.0, 0.8333, 0.3547], ["C", 0.0, 0.3333, 0.3547], ["H", 0.1667, 0.6667, 0.3319], ["H", 0.3333, 0.0, 0.3319], ["H", 0.1667, 0.1667, 0.3319], ["H", 0.3333, 0.5, 0.3319], ["H", 0.5, 0.8333, 0.3319], ["H", 0.5, 0.3333, 0.3319], ["H", 0.6667, 0.6667, 0.3319], ["H", 0.8333, 0.0, 0.3319], ["H", 0.6667, 0.1667, 0.3319], ["H", 0.8333, 0.5, 0.3319], ["H", 0.0, 0.8333, 0.3319], ["H", 0.0, 0.3333, 0.3319], ["Si", 0.997, 0.4957, 0.9984], ["Si", 0.1657, 0.8328, 0.0001], ["Si", 0.9975, 0.9942, 0.9991], ["Si", 0.1671, 0.3304, 0.9992], ["Si", 0.3335, 0.6654, 0.9988], ["Si", 0.3323, 0.1642, 0.9992], ["Si", 0.502, 0.5, 0.9992], ["Si", 0.6657, 0.8309, 0.9996], ["Si", 0.4977, 0.9973, 0.0027], ["Si", 0.6635, 0.3279, 0.9994], ["Si", 0.8329, 0.6627, 0.0004], ["Si", 0.8369, 0.1628, 0.0007], ["C", 0.1654, 0.6631, 0.012], ["C", 0.3317, 0.9992, 0.0142], ["C", 0.1646, 0.1633, 0.0122], ["C", 0.3328, 0.4983, 0.0123], ["C", 0.4988, 0.8295, 0.0134], ["C", 0.4996, 0.3318, 0.0126], ["C", 0.6666, 0.6656, 0.0132], ["C", 0.8328, 0.996, 0.0132], ["C", 0.669, 0.1646, 0.0134], ["C", 0.8314, 0.4946, 0.0127], ["C", 0.999, 0.8312, 0.0135], ["C", 0.0017, 0.3324, 0.0127], ["Si", 0.1663, 0.6655, 0.0528], ["Si", 0.3325, 0.0, 0.0537], ["Si", 0.1661, 0.1658, 0.0529], ["Si", 0.3329, 0.4997, 0.0529], ["Si", 0.4995, 0.8319, 0.0535], ["Si", 0.5002, 0.3332, 0.053], ["Si", 0.6665, 0.6665, 0.0532], ["Si", 0.8331, 0.9989, 0.0534], ["Si", 0.6676, 0.1668, 0.0535], ["Si", 0.8329, 0.4987, 0.0531], ["Si", 0.9998, 0.8334, 0.0533], ["Si", 0.0007, 0.3337, 0.0532], ["C", 0.1667, 0.5, 0.0667], ["C", 0.3333, 0.8333, 0.0667], ["C", 0.1667, 1.0, 0.0667], ["C", 0.3333, 0.3333, 0.0667], ["C", 0.5, 0.6667, 0.0667], ["C", 0.5, 0.1667, 0.0667], ["C", 0.6667, 0.5, 0.0667], ["C", 0.8333, 0.8333, 0.0667], ["C", 0.6667, 1.0, 0.0667], ["C", 0.8333, 0.3333, 0.0667], ["C", 0.0, 0.6667, 0.0667], ["C", 0.0, 0.1667, 0.0667], ["Si", 0.1667, 0.5, 0.1069], ["Si", 0.3333, 0.8333, 0.1069], ["Si", 0.1667, 1.0, 0.1069], ["Si", 0.3333, 0.3333, 0.1069], ["Si", 0.5, 0.6667, 0.1069], ["Si", 0.5, 0.1667, 0.1069], ["Si", 0.6667, 0.5, 0.1069], ["Si", 0.8333, 0.8333, 0.1069], ["Si", 0.6667, 1.0, 0.1069], ["Si", 0.8333, 0.3333, 0.1069], ["Si", 0.0, 0.6667, 0.1069], ["Si", 0.0, 0.1667, 0.1069], ["C", 0.1667, 0.6667, 0.1203], ["C", 0.3333, 0.0, 0.1203], ["C", 0.1667, 0.1667, 0.1203], ["C", 0.3333, 0.5, 0.1203], ["C", 0.5, 0.8333, 0.1203], ["C", 0.5, 0.3333, 0.1203], ["C", 0.6667, 0.6667, 0.1203], ["C", 0.8333, 0.0, 0.1203], ["C", 0.6667, 0.1667, 0.1203], ["C", 0.8333, 0.5, 0.1203], ["C", 0.0, 0.8333, 0.1203], ["C", 0.0, 0.3333, 0.1203], ["Si", 0.1667, 0.6667, 0.1604], ["Si", 0.3333, 0.0, 0.1604], ["Si", 0.1667, 0.1667, 0.1604], ["Si", 0.3333, 0.5, 0.1604], ["Si", 0.5, 0.8333, 0.1604], ["Si", 0.5, 0.3333, 0.1604], ["Si", 0.6667, 0.6667, 0.1604], ["Si", 0.8333, 0.0, 0.1604], ["Si", 0.6667, 0.1667, 0.1604], ["Si", 0.8333, 0.5, 0.1604], ["Si", 0.0, 0.8333, 0.1604], ["Si", 0.0, 0.3333, 0.1604], ["C", 1.0, 0.5, 0.1737], ["C", 0.1667, 0.8333, 0.1737], ["C", 0.0, 0.0, 0.1737], ["C", 0.1667, 0.3333, 0.1737], ["C", 0.3333, 0.6667, 0.1737], ["C", 0.3333, 0.1667, 0.1737], ["C", 0.5, 0.5, 0.1737], ["C", 0.6667, 0.8333, 0.1737], ["C", 0.5, 1.0, 0.1737], ["C", 0.6667, 0.3333, 0.1737], ["C", 0.8333, 0.6667, 0.1737], ["C", 0.8333, 0.1667, 0.1737], ["Si", 1.0, 0.5, 0.2139], ["Si", 0.1667, 0.8333, 0.2139], ["Si", 0.0, 0.0, 0.2139], ["Si", 0.1667, 0.3333, 0.2139], ["Si", 0.3333, 0.6667, 0.2139], ["Si", 0.3333, 0.1667, 0.2139], ["Si", 0.5, 0.5, 0.2139], ["Si", 0.6667, 0.8333, 0.2139], ["Si", 0.5, 1.0, 0.2139], ["Si", 0.6667, 0.3333, 0.2139], ["Si", 0.8333, 0.6667, 0.2139], ["Si", 0.8333, 0.1667, 0.2139], ["C", 0.1667, 0.6667, 0.2273], ["C", 0.3333, 0.0, 0.2273], ["C", 0.1667, 0.1667, 0.2273], ["C", 0.3333, 0.5, 0.2273], ["C", 0.5, 0.8333, 0.2273], ["C", 0.5, 0.3333, 0.2273], ["C", 0.6667, 0.6667, 0.2273], ["C", 0.8333, 0.0, 0.2273], ["C", 0.6667, 0.1667, 0.2273], ["C", 0.8333, 0.5, 0.2273], ["C", 0.0, 0.8333, 0.2273], ["C", 0.0, 0.3333, 0.2273], ["H", 0.1667, 0.6667, 0.25], ["H", 0.3333, 0.0, 0.25], ["H", 0.1667, 0.1667, 0.25], ["H", 0.3333, 0.5, 0.25], ["H", 0.5, 0.8333, 0.25], ["H", 0.5, 0.3333, 0.25], ["H", 0.6667, 0.6667, 0.25], ["H", 0.8333, 0.0, 0.25], ["H", 0.6667, 0.1667, 0.25], ["H", 0.8333, 0.5, 0.25], ["H", 0.0, 0.8333, 0.25], ["H", 0.0, 0.3333, 0.25], ["O", 0.7057, 0.2535, 0.6671], ["Sc", 0.1062, 0.3918, 0.8851], ["Y", 0.8143, 0.7892, 0.9367], ["O", 0.1602, 0.558, 0.678], ["Y", 0.138, 0.6878, 0.9349], ["O", 0.9868, 0.4835, 0.9629], ["O", 0.4993, 0.5072, 0.9647], ["Sc", 0.1882, 0.5985, 0.8342], ["O", 0.6697, 0.8368, 0.6175], ["O", 0.4194, 0.2446, 0.676], ["O", 0.6458, 0.9512, 0.7964], ["O", 0.6865, 0.5343, 0.6747], ["Sc", 0.1693, 0.7261, 0.7774], ["Y", 0.7375, 0.0264, 0.6488], ["Y", 0.3902, 0.9837, 0.878], ["O", 0.7296, 0.8011, 0.725], ["O", 0.878, 0.1264, 0.6887], ["Sc", 0.4002, 0.4645, 0.8189], ["O", 0.4495, 0.558, 0.7385], ["O", 0.0092, 0.5121, 0.6169], ["O", 0.0363, 0.5278, 0.8629], ["O", 0.163, 0.2393, 0.8991], ["Sc", 0.4803, 0.3943, 0.7577], ["Y", 0.7463, 0.0455, 0.8899], ["O", 0.8911, 0.4326, 0.7153], ["O", 0.59, 0.8142, 0.9043], ["O", 0.7592, 0.2861, 0.8013], ["Sc", 0.5932, 0.6172, 0.7045], ["O", 0.6654, 0.3452, 0.6158], ["O", 0.6743, 0.5172, 0.7344], ["O", 0.8174, 0.8499, 0.6633], ["Sc", 0.0215, 0.158, 0.9373], ["O", 0.8974, 0.1118, 0.8499], ["O", 0.4744, 0.1975, 0.901], ["O", 0.2829, 0.8046, 0.8117], ["Y", 0.2472, 0.7708, 0.6481], ["O", 0.904, 0.9866, 0.908], ["O", 0.1704, 0.3275, 0.9632], ["O", 0.4186, 0.6534, 0.7937], ["O", 0.5039, 0.6525, 0.6708], ["Sc", 0.759, 0.1188, 0.8218], ["O", 0.5976, 0.0378, 0.85], ["O", 0.9843, 0.99, 0.9636], ["O", 0.246, 0.0607, 0.8672], ["O", 0.9559, 0.6974, 0.9099], ["O", 0.4911, 0.5106, 0.6178], ["Sc", 0.816, 0.2938, 0.9422], ["Sc", 0.5122, 0.8676, 0.9402], ["O", 0.3409, 0.669, 0.9627], ["Sc", 0.6517, 0.6632, 0.6419], ["O", 0.5939, 0.4759, 0.7965], ["Sc", 0.9295, 0.6358, 0.871], ["Sc", 0.4397, 0.6444, 0.8813], ["O", 0.2443, 0.6903, 0.7429], ["O", 0.3613, 0.9592, 0.6769], ["O", 0.3527, 0.756, 0.86], ["Y", 0.9149, 0.4018, 0.765], ["Y", 0.0344, 0.0244, 0.8695], ["O", 0.4927, 0.9951, 0.9684], ["Sc", 0.1764, 0.1751, 0.6426], ["Sc", 0.0289, 0.3357, 0.6977], ["O", 0.1135, 0.5215, 0.7916], ["Sc", 0.9901, 0.8434, 0.6427], ["O", 0.3287, 0.1702, 0.6166], ["Sc", 0.8445, 0.7077, 0.7493], ["Sc", 0.3695, 0.2822, 0.8832], ["O", 0.3371, 0.1641, 0.9646], ["Sc", 0.3039, 0.0794, 0.6989], ["Y", 0.0726, 0.6577, 0.7097], ["O", 0.8299, 0.6665, 0.6182], ["O", 0.013, 0.0139, 0.6172], ["Y", 0.5015, 0.1659, 0.6426], ["O", 0.7772, 0.7777, 0.7813], ["O", 0.8386, 0.171, 0.617], ["O", 0.3467, 0.8832, 0.9185], ["O", 0.6425, 0.0961, 0.9227], ["O", 0.4465, 0.2229, 0.7325], ["O", 0.4452, 0.4824, 0.9023], ["Sc", 0.3437, 0.4844, 0.9402], ["O", 0.8334, 0.6602, 0.9663], ["O", 0.0225, 0.8367, 0.725], ["Y", 0.7471, 0.6953, 0.8243], ["O", 0.2545, 0.4624, 0.849], ["O", 0.5547, 0.6821, 0.8423], ["O", 0.756, 0.5159, 0.8464], ["O", 0.9299, 0.269, 0.9099], ["Y", 0.5956, 0.7865, 0.7638], ["Y", 0.8435, 0.4775, 0.6457], ["O", 0.8588, 0.1682, 0.9654], ["O", 0.1635, 0.8327, 0.9661], ["O", 0.6561, 0.3043, 0.964], ["O", 0.1176, 0.0124, 0.6725], ["O", 0.0726, 0.3574, 0.7402], ["O", 0.2391, 0.5539, 0.9094], ["O", 0.5036, 0.9905, 0.6186], ["O", 0.0214, 0.7025, 0.6661], ["O", 0.9368, 0.8065, 0.8506], ["O", 0.1731, 0.3043, 0.6746], ["Sc", 0.4793, 0.8255, 0.8244], ["O", 0.4459, 0.3314, 0.8422], ["Y", 0.9271, 0.9591, 0.7007], ["Y", 0.6439, 0.345, 0.7029], ["Sc", 0.2585, 0.5026, 0.7609], ["O", 0.6631, 0.8343, 0.9642], ["O", 0.3241, 0.6679, 0.6175], ["O", 0.9575, 0.6228, 0.7663], ["Y", 0.2992, 0.5009, 0.6494], ["Sc", 0.6257, 0.3533, 0.8239], ["Sc", 0.4721, 0.1346, 0.9414], ["O", 0.1559, 0.8457, 0.6166], ["O", 0.1765, 0.3301, 0.6166], ["O", 0.3087, 0.3652, 0.7816]]}, "definitions": "The barrier for holes is the channel's valence edge less the insulator's, and that for electrons is the insulator's conduction edge less the channel's. By our own rule, the glass's valence edge passes over one filled level for every 20 anions, which in oxides usually puts it 0.2 to 0.7 eV under the highest, and with nitrogen can put it further. Its conduction edge passes over up to as many empty levels that are spread over fewer than ten atoms.", "run_times": ["r²SCAN and HSE06 on the channel's crystal (8 atoms): 8 s on 16 vCPUs (Intel Xeon).", "melt, quench and vibrations of the glass with PET-MAD, 6 runs (100 atoms): 2,386 to 2,491 s each on 4 vCPUs (AMD EPYC).", "r²SCAN relaxation of the glass in the DFT code, 6 runs (100 atoms): 140 to 402 s each on 16 vCPUs (AMD EPYC, Intel Xeon).", "levels of the glass in the DFT code, once with HSE06 and twice with dielectric-dependent PBE0, 6 runs (100 atoms): 221 to 456 s each on 16 vCPUs (AMD EPYC, Intel Xeon).", "melt and quench of the insulator on the channel with PET-MAD, 10 runs (280 atoms): 610 to 1,450 s each on 16 vCPUs (AMD EPYC, Intel Xeon).", "r²SCAN relaxation of the stack in the DFT code, 10 runs (376 atoms): 204 to 791 s each on 16 vCPUs (AMD EPYC, Intel Xeon)."]}